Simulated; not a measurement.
{"formula": "Zn2Ge3O8", "space_group": "P4_332", "property": "Seebeck coefficient against doping and temperature", "of": {"carriers": "electrons"}, "method": {"name": "Boltzmann equation at a constant relaxation time, on r²SCAN's bands with spin–orbit coupling", "program": "The DFT code and BoltzTraP2 26.3.1", "known_error": "In our only tests with gaps over 1 eV in r²SCAN, on three oxides and TiCoSb, whose gaps reach 2.2 eV, it fell short of all 14 measured coefficients, typically by a third. Our checks add no k-points between the lines that a note describes, so a value can occasionally be off by several times what they show, above all where many bands cross near an edge, as in a supercell."}, "notes": ["Each mass is that of one parabolic band with as many electrons and the same conductivity or Seebeck coefficient.", "While one sign of carrier conducts, the coefficient depends on how the relaxation time changes with energy, and not on its length. The second set of values has scattering in proportion to the density of states, which in doped crystals missed measurements by more, nearly always falling short, and sometimes had the wrong sign.", "The highest power factor is sought among the dopings of 10¹⁷ to 10²¹ per cm³ that give the coefficient the carriers' own sign, and leave the Fermi level within 0.5 eV of the gap.", "Doping only moves the Fermi level in the static crystal's bands, which is crude at 10²¹ per cm³. Phonon drag and polarons are left out, and whether the crystal can be so doped or so heated isn't calculated.", "The remaining notes are on the crystal's structure and ground state.", "The gap in r²SCAN is typically 20 to 30% too narrow, by our tests."], "caution": "Some of these results are doubtful; see the notes after them.", "values": {"net_doping_per_cm3": [1e+18, 1e+19, 1e+20, 1e+21], "seebeck_coefficient_microvolt_per_K": {"300 K": [-335, -153, -42, null], "600 K": [-426, -234, -81, null], "900 K": [-480, -285, -116, null]}, "seebeck_coefficient_with_scattering_by_density_of_states_microvolt_per_K": {"300 K": [-290, -116, -24, null], "600 K": [-377, -188, -50, null], "900 K": [-429, -235, -75, null]}, "conductivity_over_relaxation_time_1e18_per_ohm_m_s": {"300 K": [0.094, 0.93, 8.5, null], "600 K": [0.091, 0.9, 8.4, null], "900 K": [0.088, 0.88, 8.2, null]}, "fermi_level_above_the_conduction_band_bottom_eV": {"300 K": [-0.03, 0.05, 0.25, null], "600 K": [-0.12, 0.01, 0.24, null], "900 K": [-0.24, -0.05, 0.23, null]}, "conductivity_mass_in_electron_masses": {"300 K": [0.3, 0.3, 0.33, null], "600 K": [0.31, 0.31, 0.34, null], "900 K": [0.32, 0.32, 0.34, null]}, "seebeck_mass_in_electron_masses": {"300 K": [0.29, 0.29, 0.3, null], "600 K": [0.29, 0.3, 0.31, null], "900 K": [0.3, 0.3, 0.31, null]}, "highest_power_factor_over_relaxation_time_1e10_W_per_m_K2_s": {"300 K": 2.2, "600 K": 6.2, "900 K": 11}, "doping_at_that_power_factor_per_cm3": {"300 K": 1e+19, "600 K": 4e+19, "900 K": 7e+19}, "seebeck_coefficient_at_that_power_factor_microvolt_per_K": {"300 K": -130, "600 K": -135, "900 K": -134}, "gap_of_these_bands_eV": 3.34}, "structure": {"cell": {"a": 8.217}, "sites": [["Zn", "8c", 0.0026, 0.0026, 0.0026], ["Ge", "12d", 0.125, 0.3714, 0.8786], ["O", "8c", 0.3877, 0.3877, 0.3877], ["O", "24e", 0.0986, 0.1394, 0.3959]], "relaxed_in": "r²SCAN", "starting_structure": "a calculated one from the Materials Project"}, "ground_state": {"method": "r²SCAN", "program": "dft", "energy_above_hull_meV_per_atom": 5, "magnetic_order": "none"}, "notes_on_the_results": {"notes": ["The bands have a gap of 3.34 eV, against a gap of 3.35 eV without spin–orbit coupling.", "Within 0.3 eV of their bottom, the conduction bands have minima at Γ (one valley).", "The sums count the calculated bands' states within 1.2 eV of the band edges, with BoltzTraP2's limit on the Fermi function's argument (fd._FD_XMAX) set to 60. For the second set, our script finds the mean squared velocity at each energy in bins of 0.005 meV, on up to eight randomly shifted k-meshes.", "BoltzTraP2 interpolated the bands from 133 k-points that symmetry leaves distinct, and misses further points near the edges by about 1 meV. The crystal's lattice planes lie up to 8.2 Å apart, so each k-point near a band edge was put on a line of 20 across the zone, at right angles to those planes. As a check, the sums were repeated with lines of half as many, with other random shifts. That changes the given tables of Seebeck coefficients and conductivities by 1% or less, with a coefficient's size taken as at least 86 μV/K and at most 500.", "A null Seebeck coefficient at one doping is where the Fermi level would lie over 0.5 eV beyond the gap, which wasn't calculated."]}, "run_times": {"this_property": ["r²SCAN+SOC single point with band energies (52 atoms, 3×3×3 k-mesh, bands at 10 k-points): 4 s on one H100 GPU.", "r²SCAN+SOC single point with band energies, 4 runs (52 atoms, 3×3×3 k-mesh): from 40 s (bands at 8 k-points) to 5.3 min (bands at 57 k-points) on 16 vCPUs, summing to 12 min.", "BoltzTraP2, band interpolation and Boltzmann transport, 2 runs (52 atoms, 70 bands): 73 s (133 irreducible k-points) and 73 s (84 irreducible k-points) on 4 vCPUs (AMD EPYC).", "BoltzTraP2, band interpolation and search for valleys (52 atoms, 70 bands, 26 irreducible k-points): 2 s on 4 vCPUs (AMD EPYC).", "Together these used 3.3 vCPU-hours and 4 s of an H100."]}}